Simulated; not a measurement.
{"formula": "Pd4AuAs", "space_group": "C2/m", "property": "electric field gradients and quadrupole couplings", "method": {"name": "r²SCAN", "program": "dft", "known_error": "These runs use's own PAW data, which differ from the ground state's."}, "notes": ["The gradients are for atoms at rest. Vzz is the tensor's principal value of largest size. A coupling is the size of eQVzz/h, for the isotope's tabulated quadrupole moment Q (Stone, IAEA, INDC(NDS)-0833, 2021). A site's number counts its element's sites in the structure's order.", "Spin–orbit coupling is left out, which can move the gradients at and beside Au. In our tests it moved some heavy elements' by next to nothing, and Bi's in Bi₂Se₃ by over half."], "caution": "Some of these results are doubtful; see the notes after them.", "structure": {"cell": {"a": 5.712, "b": 7.745, "c": 8.66, "beta": 100.84}, "sites": [["Pd", "4g", 0, 0.1841, 0], ["Pd", "4i", 0.2536, 0, 0.5099], ["Pd", "8j", 0.0461, 0.2466, 0.675], ["Au", "4i", 0.3513, 0, 0.8512], ["As", "4i", 0.1958, 0, 0.226]], "relaxed_in": "r²SCAN", "starting_structure": "a calculated one, made by putting other elements into a structure from the Materials Project or the Crystallography Open Database and relaxing it with the learned potential PET-OMat"}, "values": {"sites": {"Pd1": {"Vzz_1e21_V_per_m2": null}, "Pd2": {"Vzz_1e21_V_per_m2": null}, "Pd3": {"Vzz_1e21_V_per_m2": null}, "Au": {"Vzz_1e21_V_per_m2": 11.0, "asymmetry": 0.79, "Vzz_axis": "along a", "isotope": "197Au", "quadrupole_coupling_size_MHz": 146, "highest_NQR_line_MHz": 80.3}, "As": {"Vzz_1e21_V_per_m2": 11.8, "asymmetry": 0.19, "isotope": "75As", "quadrupole_coupling_size_MHz": 88.5, "highest_NQR_line_MHz": 44.5}}}, "ground_state": {"method": "r²SCAN", "program": "dft", "energy_above_hull_meV_per_atom": 39, "magnetic_order": "none"}, "notes_on_the_results": {"notes": ["In 10²¹ V/m², Vzz comes out as +4.78 (asymmetry 0.48) at Pd1, +5.96 (asymmetry 0.06) at Pd2 and +5.74 (asymmetry 0.64) at Pd3. That isn't given as a value, since it's what is left of large parts that cancel, on which our codes have disagreed.", "By Löwdin's projections in the DFT code, Au's d orbitals hold 9.73 electrons, and dxy + dx²−y² − (dxz + dyz)/2 − dz² is +0.03, with z along the axis of Vzz. These counts move charge from anions to cations, so they compare only between sites with like neighbours, and to about 0.03 electron. A positive imbalance makes Vzz more positive, but uneven p orbitals, which aren't counted, often outweigh it.", "The gradient at Au is less sure than the known error says. Those of linear gold(I) were 11 to 38% too small, and those of square-planar gold(III) up to 1.9 mm/s off, most of all where the measured one is near zero.", "At As, a coarser mesh of k-points may change the gradient by up to a quarter, or by 0.04 × 10²¹ V/m² where it is small."]}, "run_times": {"this_property": ["r²SCAN single point with electric field gradients (12 atoms, 1,152 k-points): 37 s on 16 vCPUs (Intel Xeon).", "r²SCAN single point with electric field gradients on a coarser k-mesh as a check (12 atoms, 540 k-points): 67 s on 4 vCPUs (Intel Xeon).", "r²SCAN single point (12 atoms, 540 k-points): 19 s on 16 vCPUs (AMD EPYC).", "Together these used 19 vCPU-minutes."]}}